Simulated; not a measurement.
{"formula": "Cs2CuNbSe4", "space_group": "Fddd", "property": "orbital make-up of the electronic states", "method": {"name": "r²SCAN+rVV10, with Löwdin's projections of the states", "program": "our DFT code", "known_error": "In our tests on 61 crystals, our DFT code and VASP agreed within 0.05 eV on a centre and 1 point on a share nine times in ten, but another choice of orbitals often changes a share by 10 to 60% of itself, and typically moves a centre by 0.1 eV, or by 0.3 for an early metal's d and 0.7 for a metal's p."}, "notes": ["Our DFT code projects the states on free atoms' orbitals, made orthogonal by Löwdin's method, and our own script averages over energy, so counts and shares are approximate.", "A shell's centre is the mean energy of the middle 80% of its filled states, over all its element's atoms, and its marks are the means around their 10% and 90% points. Its count includes its share of the bonds, so a formally empty shell has one too.", "Energies are from the valence-band top, and states are counted down to −12 eV, or −17 for Cs 5p, Nb 4d and Se 4p. A shell may have gaps between its marks, so its centre is a mean and needn't be a level. Weight in a distant band can pull a mark far out, and the centre too.", "The shares of the highest filled and the lowest empty state are means over any states that are degenerate with them. Those within 0.3 eV can differ, since a flatter band nearby can outweigh that state.", "The rest of the states lies in shells that aren't named, such as most elements' outer s, or in no orbital, as between the atoms. Most metals' empty p shells aren't projected on, so their neighbours' counts and shares take in part of that weight.", "The empty d shell of Cs isn't projected on, so the other atoms' shares take in part of that weight.", "These states are calculated without spin–orbit coupling, which would split Cs 5p and Se 4p.", "The remaining notes are on the crystal's structure and ground state.", "r²SCAN+rVV10 puts Cu's and Ag's filled d levels too high, so such a compound's gap is typically 0.6 to 1.1 eV too narrow, and can close."], "values": {"filled_shells": {"Cs 5p": {"electrons_per_atom": 6.0, "centre_eV": -8.16, "lower_mark_eV": -8.3, "upper_mark_eV": -8.0}, "Cu 3d": {"electrons_per_atom": 9.7, "centre_eV": -1.84, "lower_mark_eV": -3.1, "upper_mark_eV": -0.4}, "Nb 4d": {"electrons_per_atom": 4.0, "centre_eV": null, "lower_mark_eV": null, "upper_mark_eV": -1.2}, "Se 4p": {"electrons_per_atom": 4.7, "centre_eV": -2.15, "lower_mark_eV": -3.6, "upper_mark_eV": -0.4}}, "shares_within_0.3_eV_of_the_valence_band_top_percent": {"Se 4p": 67, "Cu 3d": 29, "Nb 4d": 1, "the rest": 3}, "shares_within_0.3_eV_of_the_conduction_band_bottom_percent": {"Nb 4d": 60, "Se 4p": 27, "Cu 3d": 2, "the rest": 11}, "shares_of_the_highest_filled_state_percent": {"Se 4p": 72, "Cu 3d": 26, "the rest": 2}, "shares_of_the_lowest_empty_state_percent": {"Nb 4d": 61, "Se 4p": 21, "Cu 3d": 3, "the rest": 16}}, "structure": {"origin_choice": 2, "cell": {"a": 5.773, "b": 14.454, "c": 25.259}, "sites": [["Cs", "16g", 0.125, 0.125, 0.4461], ["Cu", "8a", 0.125, 0.125, 0.125], ["Nb", "8b", 0.125, 0.125, 0.625], ["Se", "32h", 0.1219, 0.2796, 0.9295]], "relaxed_in": "r²SCAN+rVV10", "starting_structure": "a measured one from the Crystallography Open Database"}, "ground_state": {"method": "r²SCAN+rVV10", "program": "our DFT code", "energy_above_hull_meV_per_atom": 0, "magnetic_order": "none"}, "notes_on_the_results": {"notes": ["Part of Nb 4d lies far down, among the s bands, which pull its lower mark down to −7.6 eV, and can pull its centre too, which comes out at −2.62 eV, so neither is given as a value.", "The highest energy at which Cs 5p holds most of the states is −7.99 eV, and the next band begins 3.45 eV above that."]}, "run_times": {"this_property": ["Our DFT code, r²SCAN+rVV10 single point with density of states (16 atoms, 5×5×5 k-mesh, 11×11×11 k-mesh for the density of states): 88 s on 16 vCPUs (AMD EPYC)."]}}